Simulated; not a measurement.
{"formula": "Fr2TlCoF6", "space_group": "Immm", "property": "Bader charges", "method": {"name": "r²SCAN+U (U = 2.3 eV on Co), with Bader's analysis of the density", "program": "our DFT code", "known_error": "In our tests on over 100 crystals, our DFT code's and VASP's mean charges of an element differed by 0.01 e in the median, and by about 0.3 e at most, in perchlorates, where our DFT code's match a calculation with all the electrons."}, "notes": ["A Bader charge is not an oxidation state: in a salt it's usually smaller, and in an alloy it also counts how the atoms share the space.", "Our own script averages the atoms' charges, and gives any maximum of the density on a bond between two like atoms of a non-metal or metalloid to those atoms.", "The values leave out spin–orbit coupling.", "The remaining notes are on the crystal's structure and ground state.", "Nearly all the compounds of Fr from which the hull is built are copies of like elements' compounds, so a missing competing phase is likelier than usual.", "In our tests on five chlorides and bromides, the gap in r²SCAN with a U was up to 1.5 eV too narrow. We have tested no fluoride, whose gap may be several eV too narrow.", "r²SCAN+U can choose the wrong magnetic order, or give one to a crystal that really has none.", "With a U, an order of the d orbitals can distort a crystal far more than it really does."], "structure": {"cell": {"a": 6.512, "b": 6.545, "c": 9.281}, "sites": [["Fr", "4i", 0, 0, 0.2508], ["Tl", "2b", 0, 0.5, 0.5], ["Co", "2d", 0.5, 0, 0.5], ["F", "4j", 0.5, 0, 0.2891], ["F", "8n", 0.2051, 0.2894, 0]], "relaxed_in": "r²SCAN+U (U = 2.3 eV on Co)", "starting_structure": "a guess, made by putting other elements into another crystal's structure, with its cell estimated from like compounds, by learned potentials and a fit to DFT's volumes"}, "values": {"mean_charges_e": {"Fr": 0.94, "Tl": 0.89, "Co": 1.97, "F": -0.79}, "mean_basin_volumes_Å3": {"Fr": 37.4, "Tl": 26.5, "Co": 7.2, "F": 14.9}}, "ground_state": {"method": "r²SCAN+U", "program": "our DFT code", "energy_above_hull_meV_per_atom": 17, "magnetic_order": "antiferromagnetic"}, "notes_on_the_results": {"notes": ["The remaining notes are on the crystal's structure and ground state.", "The crystal's structure is within 0.1 Å of space group Fm-3m.", "The crystal's relaxation began in space group Fm-3m with 10 atoms in the primitive cell, and didn't keep that symmetry."]}, "run_times": {"this_property": ["Our DFT code, r²SCAN+U single point with Bader charges (20 atoms, 108 k-points, spin-polarised): 53 s on 16 vCPUs (Intel Xeon)."]}}